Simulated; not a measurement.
{"formula": "LaFe4Sn6", "space_group": "I-42m", "property": "Bader charges", "method": {"name": "r²SCAN, with Bader's analysis of the density", "program": "our DFT code", "known_error": "In our tests on over 100 crystals, our DFT code's and VASP's mean charges of an element differed by 0.01 e in the median, and by about 0.3 e at most, in perchlorates, where our DFT code's match a calculation with all the electrons."}, "notes": ["A Bader charge is not an oxidation state: in a salt it's usually smaller, and in an alloy it also counts how the atoms share the space.", "Our own script averages the atoms' charges, and gives any maximum of the density on a bond between two like atoms of a non-metal or metalloid to those atoms.", "Electrons between the atoms, as in an electride, count as an atom's unless the density has a maximum there.", "The values leave out spin–orbit coupling.", "The remaining notes are on the crystal's structure and ground state.", "r²SCAN puts the magnetic metals Cr, Fe and Co too low in energy beside many of their compounds, so one that has been made can seem unstable, most of all where that element is among its competing phases. r²SCAN puts grey tin, the reference for Sn, about 0.1 eV per atom too far below white tin, the metal (against the real difference in Mehl et al., arXiv:2010.07168). So a metal's formation energy can be about 0.1 eV too high for each Sn atom, as our fit to measured intermetallics also finds, with a wide scatter. That changes its energy above the hull only where elemental Sn is a competing phase.", "r²SCAN can give a metal moments that are too large, or that the real one lacks, and can choose the wrong order."], "structure": {"cell": {"a": 7.01, "c": 9.464}, "sites": [["La", "2a", 0, 0, 0], ["Fe", "8i", 0.1465, 0.1465, 0.4336], ["Sn", "4c", 0, 0.5, 0], ["Sn", "8i", 0.1983, 0.1983, 0.7122]], "relaxed_in": "r²SCAN", "starting_structure": "a guess, made by putting other elements into another crystal's structure, and relaxing or resizing it with learned potentials"}, "values": {"mean_charges_e": {"La": 1.41, "Fe": -0.02, "Sn": -0.22}, "mean_basin_volumes_Å3": {"La": 23.2, "Fe": 13.7, "Sn": 25.7}}, "ground_state": {"method": "r²SCAN", "program": "our DFT code", "energy_above_hull_meV_per_atom": 137, "magnetic_order": "ferromagnetic"}, "run_times": {"this_property": ["Our DFT code, r²SCAN single point with Bader charges (11 atoms, 384 k-points, spin-polarised): 44 s on 16 vCPUs (AMD EPYC)."]}}